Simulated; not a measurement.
{"step": "MeCpH* → (MeCp)* + H*", "abbreviations": {"MeCpH": "1-methylcyclopentadiene, C6H8", "MeCp": "methylcyclopentadienyl, C6H7"}, "face": "HfN(100)", "about": "Part of a network of reactions for the thermal atomic layer deposition of HfN on itself. The slab was cut from the crystal at rev-vdW-DF2's lattice (a = 4.529 Å), and is 6.9 Å thick, with its lowest 50% of atoms held and Hf and N outermost. In rev-vdW-DF2 it had the lowest surface energy of 6 endings with the film's own formula, of 6 low-index faces that aren't polar, each in its smallest cell. In rev-vdW-DF2's tests of this slab with Cl, CO and an adatom, a finer k-mesh than the energies' moved an energy of adsorption by up to 0.02 eV (1.1%), a wider cell (where the site was the same) by 0.01 eV (0.6%), and more held layers by 0.07 eV (3.0%), where the percentages are of those energies' mean size. Its low work function can bring the program's warning of density in the vacuum, but 7.5 Å more vacuum moved the energies of NH₃, NH₂ and Br by at most 0.001 eV (0.1% of their binding). Vibrations are taken on a rigid slab, so by the reduced mass the stretch of a bond to one of its N, other than H's, can be a quarter or more too low.", "method": "Plane-wave PAW DFT in our DFT code. rev-vdW-DF2 made the structures and vibrations, from starts that learned potentials proposed, and r²SCAN+rVV10, optB88-vdW and RPBE are single points on those structures. optB88-vdW is close kin to rev-vdW-DF2, so their agreement shows little, and RPBE has no dispersion, so it binds large fragments too weakly. A star marks what is adsorbed. Each fragment is alone in its cell on a clean face, where a film that grows is crowded and rough. Energies are electronic, with no zero-point energy unless they say so. The slab is Hf40N40, with its lowest 40 atoms held, in a cell of 1.03 nm² by 25 Å, with a dipole correction. Its k-mesh is 2×2 shifted for structures and 3×3 for energies, which are extrapolated from a Gaussian smearing of 0.2 eV. Each energy had a search for lower electronic states. rev-vdW-DF2's also tested for a magnet, and the other methods have spin only where it found one. Wavenumbers are with the slab held still, so by the reduced mass the stretch of a bond to one of its atoms is too low, by up to about half where that atom is much the lighter. Reactants and products are each at their lowest found, and apart, from runs that aren't among those timed here. Free molecules and solids were relaxed in rev-vdW-DF2 too, in cells and meshes of their own, and each method has one cutoff for them and the slab. Atoms count as bonded within 1.22 times the sum of their covalent radii plus 0.1 Å, and hollows of different stacking aren't told apart.", "search": "The learned potential PET-MAD began 18 scans and 40 guesses with the bonds half made, and refined the lowest, which it also tried at 24 other places. Another learned potential climbed from 32 copies of the lowest tops. DFT tried 4 of the lowest paths, and a lower one may exist. Moves between sites and conformers are taken to be faster than the step. One calculator jumped between all these structures, which is the likely cause of any warning on its trajectory's energy.", "known_errors": ["Against 15 barriers of small molecules on Ru, Rh, Ir and NiAl, derived from measurements (three are those of functionals that match molecular beams, one of them RPBE), the mean absolute error was 0.41 eV (46% of the mean size) in rev-vdW-DF2, 0.50 (55%) in r²SCAN+rVV10, 0.35 (39%) in optB88-vdW and 0.16 (18%) in RPBE. On average rev-vdW-DF2 put the 7 from the gas 0.56 eV (77%) too low, the 5 splittings on the surface 0.29 eV (31%) too low and the 3 recombinations 0.28 eV (22%) too high. In rev-vdW-DF2, 29 differences between them of over 0.2 eV (0.87 on average) were 58% off, and 86% had the right sign. So rev-vdW-DF2 missed our pass mark (0.2 eV and 25%, with differences under 50% off and 85% right in sign). RPBE met it. Trends between faces are barely tested. No measured case had a halogen, a precursor or a large ligand, or was on Mo or a silicide.", "A random 162 steps were searched again on PET-MAD alone, about three times as hard and from another seed. In rev-vdW-DF2 its top was over 0.1 eV lower (about 14% of a typical barrier) in 24, and that much higher in 11. Only 10 of the lower ones were converged saddles that lead to the products, and those were at most 0.5 eV lower.", "As a test of the program alone, VASP made r²SCAN+rVV10 single points on the same structures for 1099 steps of smaller fragments without spin. Its barriers differed from our DFT code's by a mean 0.004 eV (0.6% of their mean size), and by at most 0.03."], "outcome": "The top is a saddle that was converged on DFT's forces, with a negative curvature along its mode. DFT relaxations from its two sides gave the structures before and after it. Those could stop at 0.05 eV/Å, so either may be a shelf and no true minimum.", "top_above_the_reactants_eV": {"rev-vdW-DF2": 0.65, "r²SCAN+rVV10": 0.73, "optB88-vdW": 0.66, "RPBE": 0.55, "range": "0.18 eV, 28% of their mean size (0.08 eV without RPBE)"}, "top_above_the_free_molecule_eV": {"rev-vdW-DF2": -1.01, "r²SCAN+rVV10": -1.46, "optB88-vdW": -1.22, "RPBE": 0.14, "range": "1.60 eV, 167% of their mean size (0.45 eV without RPBE)", "signs": "differ, but only by RPBE's"}, "reaction_energy_eV": {"rev-vdW-DF2": -0.62, "r²SCAN+rVV10": -0.66, "optB88-vdW": -0.65, "RPBE": -0.66, "range": "0.04 eV, 6% of their mean size (0.04 eV without RPBE)", "signs": "agree"}, "rates": {"about": "By transition-state theory, at kT/h over the highest in free energy of the top and the two sides, with no tunnelling, diffusion or count of equivalent paths. Where two fragments meet, a constant is per site, and is to be multiplied by both coverages. The adsorbate's atoms vibrate harmonically on a rigid slab, with imaginary modes and those under 50 cm⁻¹ raised to that, which understates the entropy of what is loosely bound.", "°C": [200, 300, 400], "forward": {"rev-vdW-DF2_zero_point_change_to_the_top_eV": -0.14, "rev-vdW-DF2_prefactor_over_the_top_at_300_°C_per_s": "2.3e+13", "log10_rate_constant_per_s": {"rev-vdW-DF2": [7.8, 8.9, 9.6], "r²SCAN+rVV10": [7.0, 8.2, 9.0], "optB88-vdW": [7.8, 8.8, 9.6], "RPBE": [8.9, 9.8, 10.4], "range": [1.9, 1.6, 1.4], "range_without_RPBE": [0.8, 0.7, 0.6]}}, "backward": {"rev-vdW-DF2_zero_point_change_to_the_top_eV": -0.03, "rev-vdW-DF2_prefactor_over_the_top_at_300_°C_per_s": "1.3e+12", "log10_rate_constant_per_s": {"rev-vdW-DF2": [-1.1, 1.2, 2.8], "r²SCAN+rVV10": [-2.3, 0.2, 2.0], "optB88-vdW": [-1.5, 0.9, 2.6], "RPBE": [-0.5, 1.7, 3.3], "range": [1.8, 1.5, 1.3], "range_without_RPBE": [1.2, 1.0, 0.8]}}, "from_the_gas": {"about": "Of an ideal gas that is trapped at every collision, and then either leaves or takes this step, on 15 sites a nm².", "collisions_per_site_and_s_at_10_Pa": [9000.0, 8200.0, 7600.0], "log10_chance_per_collision": {"rev-vdW-DF2": [0.0, 0.0, 0.0], "r²SCAN+rVV10": [0.0, 0.0, 0.0], "optB88-vdW": [0.0, 0.0, 0.0], "RPBE": [-5.1, -5.0, -4.9], "range": [5.1, 5.0, 4.9], "range_without_RPBE": [0.0, 0.0, 0.0]}}}, "in_rev-vdW-DF2": {"apart": {"MeCpH*": "C to 1 Hf (×4); H to 1 Hf", "(MeCp)*": "C to 1 Hf (×2)", "H*": "H to 1 Hf"}, "along_the_path": {"before": {"eV_against_the_top_on_the_structures_mesh": -0.64, "parting_C12–H14_Å": 1.13, "bonded": "C to 1 Hf (×4); H to 1 Hf"}, "top": {"eV_against_the_top_on_the_structures_mesh": 0.0, "parting_C12–H14_Å": 1.57, "bonded": "C to 1 Hf (×2); H to 1 Hf"}, "after": {"eV_against_the_top_on_the_structures_mesh": -0.85, "parting_C12–H14_Å": 2.81, "bonded": "C to 1 Hf (×2); H to 1 Hf"}}, "at_the_top": {"bonds_to_the_slab_Å": {"C8–Hf(s)": [2.41], "C10–Hf(s)": [2.46], "H14–Hf(s)": [1.98]}, "own_bonds_Å": {"C1–C5": 1.49, "C5–C6": 1.39, "C6–C8": 1.44, "C8–C10": 1.52, "C5–C12": 1.45, "C10–C12": 1.46}, "bader_charge_e": -1.12, "bader_charges_e": {"C1": 0.02, "C5": -0.05, "C6": -0.1, "C8": -0.31, "C10": -0.31, "C12": -0.01}, "work_function_eV": {"clean": 2.87, "with_it": 3.2}, "d_band_centre_of_the_bonded_atoms_when_clean_eV": 1.44, "largest_move_of_a_slab_atom_Å": 0.19, "wavenumbers_cm-1": "834i 69 73 105 122 194 226 298 327 348 529 557 609 667 703 766 802 831 884 916 917 956 1001 1018 1042 1170 1197 1214 1285 1331 1356 1416 1436 1471 1535 2855 2940 2946 2971 2992 3029 3052", "structure_Å": "C1 0.00 0.00 3.60; H2 -0.52 -0.69 2.90; H3 0.01 -0.51 4.58; H4 -0.60 0.92 3.70; C5 1.38 0.28 3.12; C6 1.95 1.50 2.79; H7 1.44 2.46 2.92; C8 3.29 1.35 2.26; H9 4.08 2.03 2.63; C10 3.57 -0.14 2.34; H11 4.50 -0.45 2.85; C12 2.36 -0.76 2.86; H13 2.41 -1.65 3.49; H14 1.51 -1.67 1.89; Hf(s) 3.13 2.19 0.01; Hf(s) 4.13 -0.82 0.04; Hf(s) 1.09 -1.88 -0.03"}}, "notes": ["No barrier was sought between the gas and its adsorbed state."], "run_times": ["a search for a fragment's poses with the learned potential PET-MAD (94 atoms): 864 s on 16 vCPUs (Intel Xeon).", "a search for a step's saddles with the learned potential PET-MAD (94 atoms): 851 s on 16 vCPUs (Intel Xeon).", "rev-vdW-DF2 search for a saddle and its ends in our DFT code, with the learned potential PET-MAD choosing the steps, 2 runs (94 atoms): 775 to 3,209 s each on 16 vCPUs (AMD EPYC, Intel Xeon).", "rev-vdW-DF2 relaxation of a slab in our DFT code (80 atoms): 41 s on 16 vCPUs (AMD EPYC).", "rev-vdW-DF2 single point on a slab in our DFT code, with a search for lower electronic states, 3 runs (80 to 94 atoms): 50 to 729 s each on 16 vCPUs (AMD EPYC, Intel Xeon).", "r²SCAN+rVV10 single point on a slab in our DFT code, with a search for lower electronic states, 2 runs (80 to 94 atoms): 185 to 279 s each on 16 vCPUs (AMD EPYC, Intel Xeon).", "optB88-vdW single point on a slab in our DFT code, with a search for lower electronic states, 2 runs (80 to 94 atoms): 68 s each on 16 vCPUs (AMD EPYC).", "RPBE single point on a slab in our DFT code, with a search for lower electronic states, 2 runs (80 to 94 atoms): 60 to 211 s each on 16 vCPUs (AMD EPYC, Intel Xeon).", "searches for saddles and their ends with a learned potential, and not DFT (94 atoms): 17 s on one shared H100.", "rev-vdW-DF2 force constants of an adsorbate by finite differences in our DFT code, 3 runs (94 atoms): 636 to 1,413 s each on 16 vCPUs (Intel Xeon)."]}